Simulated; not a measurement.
{"formula": "CaPt3In6", "space_group": "P2_1/m", "property": "electric field gradients and quadrupole couplings", "method": {"name": "r²SCAN", "program": "dft", "known_error": "These runs use's own PAW data, which differ from the ground state's."}, "notes": ["The gradients are for atoms at rest. Vzz is the tensor's principal value of largest size. A coupling is the size of eQVzz/h, for the isotope's tabulated quadrupole moment Q (Stone, IAEA, INDC(NDS)-0833, 2021). A site's number counts its element's sites in the structure's order.", "Spin–orbit coupling is left out, which can move the gradients at and beside Pt and In. In our tests it moved some heavy elements' by next to nothing, and Bi's in Bi₂Se₃ by over half."], "caution": "Some of these results are doubtful; see the notes after them.", "values": {"sites": {"Ca": {"Vzz_1e21_V_per_m2": 2.86, "asymmetry": 0.22, "isotope": "43Ca", "quadrupole_coupling_size_MHz": 2.82, "highest_NQR_line_MHz": 0.602}, "Pt1": {"Vzz_1e21_V_per_m2": 10.2, "asymmetry": 0.49, "Vzz_axis": "at 39° to its shortest bond (to In)"}, "Pt2": {"Vzz_1e21_V_per_m2": 9.65, "asymmetry": 0.47, "Vzz_axis": "at 85° to its shortest bond (to In)"}, "Pt3": {"Vzz_1e21_V_per_m2": 7.81, "asymmetry": 0.12, "Vzz_axis": "towards a neighbouring In"}, "In1": {"Vzz_1e21_V_per_m2": -6.86, "asymmetry": 0.87, "isotope": "115In", "quadrupole_coupling_size_MHz": 128, "highest_NQR_line_MHz": 20.0}, "In2": {"Vzz_1e21_V_per_m2": -8.46, "asymmetry": 0.04, "isotope": "115In", "quadrupole_coupling_size_MHz": 158, "highest_NQR_line_MHz": 26.3}, "In3": {"Vzz_1e21_V_per_m2": 9.85, "asymmetry": 0.3, "isotope": "115In", "quadrupole_coupling_size_MHz": 184, "highest_NQR_line_MHz": 30.4}, "In4": {"Vzz_1e21_V_per_m2": 9.67, "asymmetry": 0.52, "isotope": "115In", "quadrupole_coupling_size_MHz": 181, "highest_NQR_line_MHz": 29.4}, "In5": {"Vzz_1e21_V_per_m2": -10.1, "asymmetry": 0.35, "isotope": "115In", "quadrupole_coupling_size_MHz": 188, "highest_NQR_line_MHz": 31.0}, "In6": {"Vzz_1e21_V_per_m2": 9.23, "asymmetry": 0.61, "isotope": "115In", "quadrupole_coupling_size_MHz": 172, "highest_NQR_line_MHz": 27.8}}}, "structure": {"cell": {"a": 9.433, "b": 4.45, "c": 10.477, "beta": 93.36}, "sites": [["Ca", "2e", 0.0976, 0.25, 0.2513], ["Pt", "2e", 0.1175, 0.25, 0.667], ["Pt", "2e", 0.4903, 0.25, 0.329], ["Pt", "2e", 0.7796, 0.25, 0.9595], ["In", "2e", 0.0826, 0.25, 0.9259], ["In", "2e", 0.3709, 0.25, 0.558], ["In", "2e", 0.4058, 0.25, 0.0712], ["In", "2e", 0.6641, 0.25, 0.7114], ["In", "2e", 0.7373, 0.25, 0.2168], ["In", "2e", 0.878, 0.25, 0.5006]], "relaxed_in": "r²SCAN", "starting_structure": "a calculated one from the Alexandria database"}, "ground_state": {"method": "r²SCAN", "program": "dft", "energy_above_hull_meV_per_atom": 78, "magnetic_order": "none"}, "notes_on_the_results": {"notes": ["At Pt1, a coarser mesh of k-points changes the gradient by 6%.", "At Pt2, a coarser mesh of k-points changes the gradient by 6%.", "By Löwdin's projections in the DFT code, Pt1's d orbitals hold 9.12 electrons, and dxy + dx²−y² − (dxz + dyz)/2 − dz² is −0.05, with z along the axis of Vzz; Pt2's d orbitals hold 9.13 electrons, and dxy + dx²−y² − (dxz + dyz)/2 − dz² is −0.04, with z along the axis of Vzz; Pt3's d orbitals hold 9.10 electrons, and dxy + dx²−y² − (dxz + dyz)/2 − dz² is −0.01, with z along the axis of Vzz. These counts move charge from anions to cations, so they compare only between sites with like neighbours, and to about 0.03 electron. A positive imbalance makes Vzz more positive, but uneven p orbitals, which aren't counted, often outweigh it.", "The gradient at Pt1, Pt2 and Pt3 is what is left of large parts that cancel.", "At Ca, In1, In2, In3, In4, In5 and In6, a coarser mesh of k-points may change the gradient by up to a quarter, or by 0.04 × 10²¹ V/m² where it is small.", "We haven't compared a gradient at Pt1, Pt2 and Pt3 with measurement, so the known error doesn't cover it.", "Where the asymmetry is near 1, Vzz's sign and axis say little."]}, "run_times": {"this_property": ["r²SCAN single point with electric field gradients (20 atoms, 420 k-points): 1.7 min on 16 vCPUs (Intel Xeon).", "r²SCAN single point with electric field gradients on a coarser k-mesh as a check (20 atoms, 216 k-points): 3.1 min on 4 vCPUs (Intel Xeon).", "r²SCAN single point (20 atoms, 216 k-points): 41 s on 16 vCPUs (Intel Xeon).", "Together these used 50 vCPU-minutes."]}}